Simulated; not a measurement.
{"formula": "AgCuHgSiS4", "space_group": "I-4", "property": "relaxed structure and formation energy", "method": {"name": "r²SCAN", "program": "dft", "known_error": "On compounds other than oxides and halides in our tests, it missed measured formation enthalpies by 0.06 eV per atom and volumes by 1.6% on average. Its competing phases and elements may have used one too. Put on one zero, their energies agreed within 0.13 meV per atom in nine of ten, but about one magnetic run in fifty ended in another state."}, "notes": ["A learned potential took the relaxation's first steps, and DFT finished it. No distortion of lower symmetry was looked for, except any that an order of spins or orbitals brings, so the crystal may be unstable against one.", "The values with spin–orbit coupling rest on a further run, with no atom moved. All the others leave it out.", "The hull is built from a list of measured and predicted phases of these elements, in the same method. Most of those were relaxed by a learned potential and then loosely by DFT, which in a few left the potential's cell as it was.", "In our tests the cohesive energies of 22 transition metals missed by 0.4 eV per atom on average, and a compound carries its elements' errors in proportion.", "Our list of phases has no other structure of this formula, so none was compared.", "r²SCAN puts Cu's and Ag's filled d levels too high, so such a compound's gap is typically 0.6 to 1.1 eV too narrow, and can close."], "caution": "Some of these results are doubtful; see the notes after them.", "values": {"formation_energy_eV_per_atom": -0.453, "energy_above_hull_meV_per_atom": 7, "cohesive_energy_eV_per_atom": 3.42, "band_gap_eV": 0.62, "gap_is_direct": true, "least_direct_gap_eV": 0.62, "density_g_per_cm3": 5.3, "volume_Å3_per_atom": 20.7, "magnetic_order": "none", "formation_energy_with_spin_orbit_eV_per_atom": -0.454, "band_gap_with_spin_orbit_eV": 0.59, "least_direct_gap_with_spin_orbit_eV": 0.59, "dimensions_of_bonding": 3, "is_polar": false, "nearest_neighbours_Å": {"Si–S": 2.15, "Cu–S": 2.29, "Ag–S": 2.53, "Hg–S": 2.6}, "neighbours": {"Ag": "4 S at 2.53 Å [AgS₄ tetrahedron, angles 107 to 115°]", "Cu": "4 S at 2.29 Å [CuS₄ tetrahedron]", "Hg": "4 S at 2.60 Å [HgS₄ tetrahedron, angles 105 to 120°]", "Si": "4 S at 2.15 Å [SiS₄ tetrahedron, angles 105 to 112°]", "S": "1 Si at 2.15 Å, 1 Cu at 2.29 Å, 1 Ag at 2.53 Å and 1 Hg at 2.60 Å"}, "shortest_distances_of_other_pairs_Å": {"Ag–Hg": 3.86, "Ag–Si": 3.86, "Cu–Hg": 3.86, "Cu–Si": 3.86, "Ag–Cu": 3.94, "Hg–Si": 3.94}, "lowest_mixture_of_other_formulas": [{"formula": "Ag2HgSiS4", "space_group": "Pmn2_1", "share_of_atoms": 0.5, "formation_energy_eV_per_atom": -0.425, "structure_is_by_analogy": true}, {"formula": "Cu2HgSiS4", "space_group": "Pmn2_1", "share_of_atoms": 0.5, "formation_energy_eV_per_atom": -0.494, "structure_is_from": "the Materials Project"}], "energy_above_that_mixture_meV_per_atom": 7}, "structure": {"cell": {"a": 5.574, "c": 10.657}, "sites": [["Ag", "2a", 0, 0, 0], ["Cu", "2b", 0, 0, 0.5], ["Hg", "2c", 0, 0.5, 0.25], ["Si", "2d", 0, 0.5, 0.75], ["S", "8g", 0.197, 0.2662, 0.6277]], "relaxed_in": "r²SCAN", "before_relaxation": {"source": "a calculated one from the Open Quantum Materials Database", "space_group": "I-4", "cell": {"a": 5.603, "c": 10.802}, "sites": [["Ag", "2a", 0, 0, 0], ["Cu", "2b", 0, 0, 0.5], ["Hg", "2c", 0, 0.5, 0.25], ["Si", "2d", 0, 0.5, 0.75], ["S", "8g", 0.1968, 0.2669, 0.6277]]}}, "notes_on_the_results": {"notes": ["With a gap as narrow as this crystal's, r²SCAN can put the wrong valley lowest, as it does in Ge.", "Through its 4 S, Ag shares corners with 4 Cu, 4 Hg and 4 Si. Through its 4 S, Cu shares corners with 4 Ag, 4 Hg and 4 Si. Through its 4 S, Hg shares corners with 4 Ag, 4 Cu and 4 Si. Through its 4 S, Si shares corners with 4 Ag, 4 Cu and 4 Hg.", "The formation energy is relative to fcc Ag, fcc Cu, solid Hg, diamond Si and orthorhombic S₈.", "No moments survive from a start with parallel spins.", "The band gap is direct, at Γ."]}, "run_times": {"relaxation_and_ground_state": ["The learned potential PET-MAD, first guess at the structure, which DFT may not use (8 atoms): 11 s on 4 vCPUs (AMD EPYC).", "r²SCAN single point, 4 runs (8 atoms): from 6 s (75 k-points) to 10 s (256 k-points) on 4 vCPUs (AMD EPYC), summing to 35 s.", "r²SCAN relaxation (8 atoms, 128 k-points, 5 steps): 11 s on 4 vCPUs (AMD EPYC).", "r²SCAN single point with band energies, 2 runs (8 atoms, 128 k-points): 8 s (bands at 3 k-points) and 20 s (bands at 126 k-points) on 4 vCPUs (AMD EPYC).", "r²SCAN+SOC single point with band energies (8 atoms, 75 k-points, bands at 7 k-points): 16 s on 4 vCPUs (AMD EPYC).", "Together these used 6.7 vCPU-minutes."]}}